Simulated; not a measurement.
{"formula": "BaRu2Ge2", "space_group": "Fddd", "property": "Seebeck coefficient against doping and temperature", "of": {"carriers": "electrons"}, "method": {"name": "Boltzmann equation at a constant relaxation time, on r²SCAN's bands with spin–orbit coupling", "program": "The DFT code and BoltzTraP2 26.3.1", "known_error": "In our tests on six undoped semimetals at 300 K, it had the wrong sign in four, and missed the measured coefficients by 9 to 177 μV/K. In later tests with the DFT code on ScAs and WSi₂, whose bands overlap by over 1 eV, it had the right signs, and missed their small coefficients by up to 7 μV/K. Our only test on a doped crystal whose bands overlap by over 0.1 eV in r²SCAN was Cu₃SbSe₄, which is really a semiconductor, and there it missed measured coefficients by up to 340 μV/K."}, "notes": ["BoltzTraP2 interpolated the bands from 775 k-points that symmetry leaves distinct, and misses further points near the edges by about 3 meV.", "Each mass is that of one parabolic band with as many electrons and the same conductivity or Seebeck coefficient. Those are of the electrons alone, and count the undoped crystal's own among them.", "The values without an axis are for grains of all orientations side by side.", "While one sign of carrier conducts, the coefficient depends on how the relaxation time changes with energy, and not on its length. The second set of values has scattering in proportion to the density of states, which in doped crystals missed measurements by more, nearly always falling short, and sometimes had the wrong sign. Among undoped semimetals it had the measured sign in CoSi, NbP, NbAs, TaAs and ScAs, but on r²SCAN's bands not in Fe₂VAl.", "Doping only moves the Fermi level in the static crystal's bands, which is crude at 10²¹ per cm³. Phonon drag and polarons are left out, and whether the crystal can be so doped or so heated isn't calculated."], "caution": "Some of these results are doubtful; see the notes after them.", "values": {"net_doping_per_cm3": [1e+18, 1e+19, 1e+20, 1e+21], "seebeck_coefficient_microvolt_per_K": {"300 K": [36, 36, 35, -22], "600 K": [30, 30, 27, -21], "900 K": [17, 17, 14, -21]}, "seebeck_coefficient_with_scattering_by_density_of_states_microvolt_per_K": {"300 K": [-5, -6, -12, -17], "600 K": [-9, -9, -12, -20], "900 K": [-6, -6, -8, -16]}, "seebeck_coefficient_by_axis_microvolt_per_K": {"a": {"300 K": [-11, -11, -13, -37], "600 K": [-42, -42, -44, -59], "900 K": [-67, -67, -68, -74]}, "b": {"300 K": [49, 49, 49, -5], "600 K": [56, 56, 55, 14], "900 K": [55, 55, 53, 27]}, "c": {"300 K": [92, 93, 96, -3], "600 K": [102, 102, 102, 30], "900 K": [85, 85, 83, 29]}}, "conductivity_over_relaxation_time_1e18_per_ohm_m_s": {"300 K": [57, 57, 54, 50], "600 K": [62, 62, 61, 59], "900 K": [70, 70, 69, 70]}, "conductivity_over_relaxation_time_by_axis_1e18_per_ohm_m_s": {"a": {"300 K": [59, 59, 59, 81], "600 K": [65, 66, 67, 90], "900 K": [75, 75, 77, 98]}, "b": {"300 K": [81, 81, 77, 56], "600 K": [86, 86, 84, 68], "900 K": [94, 94, 92, 79]}, "c": {"300 K": [30, 30, 27, 13], "600 K": [35, 35, 33, 21], "900 K": [41, 41, 39, 31]}}, "undoped_seebeck_coefficient_microvolt_per_K": {"300 K": 36, "600 K": 30, "900 K": 17}, "undoped_seebeck_coefficient_with_scattering_by_density_of_states_microvolt_per_K": {"300 K": -5, "600 K": -9, "900 K": -6}, "undoped_seebeck_coefficient_by_axis_microvolt_per_K": {"a": {"300 K": -11, "600 K": -42, "900 K": -67}, "b": {"300 K": 49, "600 K": 56, "900 K": 55}, "c": {"300 K": 92, "600 K": 102, "900 K": 85}}, "undoped_conductivity_over_relaxation_time_1e18_per_ohm_m_s": {"300 K": 57, "600 K": 62, "900 K": 70}, "undoped_conductivity_over_relaxation_time_by_axis_1e18_per_ohm_m_s": {"a": {"300 K": 59, "600 K": 65, "900 K": 75}, "b": {"300 K": 81, "600 K": 86, "900 K": 94}, "c": {"300 K": 30, "600 K": 35, "900 K": 41}}, "undoped_carriers_of_each_sign_per_cm3": {"300 K": 5e+20, "600 K": 6.2e+20, "900 K": 8e+20}, "fermi_level_above_the_conduction_band_bottom_eV": {"300 K": [0.23, 0.23, 0.24, 0.33], "600 K": [0.24, 0.24, 0.25, 0.33], "900 K": [0.25, 0.25, 0.26, 0.33]}, "conductivity_mass_in_electron_masses": {"300 K": [0.49, 0.49, 0.5, 0.6], "600 K": [0.54, 0.54, 0.55, 0.64], "900 K": [0.62, 0.62, 0.63, 0.7]}, "seebeck_mass_in_electron_masses": {"300 K": [0.91, 0.92, 0.93, 1.2], "600 K": [1.1, 1.1, 1.1, 1.3], "900 K": [1.2, 1.2, 1.2, 1.3]}, "highest_power_factor_over_relaxation_time_1e10_W_per_m_K2_s": {"300 K": 2.4, "600 K": 2.6, "900 K": 2.9}, "doping_at_that_power_factor_per_cm3": {"300 K": 1e+21, "600 K": 1e+21, "900 K": 1e+21}, "seebeck_coefficient_at_that_power_factor_microvolt_per_K": {"300 K": -22, "600 K": -21, "900 K": -21}, "overlap_of_these_bands_eV": 0.28}, "structure": {"origin_choice": 2, "cell": {"a": 6.479, "b": 10.573, "c": 12.61}, "sites": [["Ba", "8a", 0.125, 0.125, 0.125], ["Ru", "16g", 0.125, 0.125, 0.5012], ["Ge", "16f", 0.125, 0.4487, 0.125]], "relaxed_in": "r²SCAN", "starting_structure": "a calculated one from the Materials Project"}, "ground_state": {"method": "r²SCAN", "program": "dft", "energy_above_hull_meV_per_atom": 0, "magnetic_order": "none"}, "notes_on_the_results": {"notes": ["The undoped crystal's own electrons and holes change the coefficient by 10 μV/K or more up to 10²¹ per cm³ at 300 K, up to 10²¹ at 600 K and up to 10²¹ at 900 K, and the second set's often at heavier doping and lower temperature too. Those values, of which some even have their sign reversed, hang on the overlap, and on giving electrons and holes the same relaxation time. HSE06 gives these bands no gap.", "The bands have an overlap of 0.28 eV, against an overlap of 0.30 eV without spin–orbit coupling. A narrow gap or an overlap can change much with the method, and these results with it.", "Within 0.3 eV of their bottom, the conduction bands have minima at the zone-boundary point k = (0, 0, 1) (one valley, shared by 2 bands), at Γ (one valley, 0.06 eV higher) and at a point near k = (0.74, 0.01, 0.01) (2 valleys, 0.30 eV higher). Here k is in the reciprocal axes of the conventional cell. Valleys with a barrier of under 15 meV between them count as one.", "If the real crystal has a gap, even HSE06 may leave it too narrow or closed, since the structure was relaxed without one, which can move the bonds that set it.", "The undoped values hang on the overlap, and the coefficient above all on the assumption that electrons and holes have the same relaxation time. At 300, 600 and 900 K the two sets disagree even in its sign, so the bands alone don't settle it.", "The highest power factor is sought among the dopings of 10¹⁷ to 10²¹ per cm³ that give the coefficient the carriers' own sign, and leave the Fermi level within 0.5 eV of the overlap. At 300, 600 and 900 K it is still rising at one of those limits. At 300, 600 and 900 K its coefficient is under 100 μV/K in size, so the carriers' own conduction of heat would leave a poor thermoelectric."]}, "run_times": {"this_property": ["r²SCAN+SOC single point with band energies, 5 runs (10 atoms, 240 k-points): from 26 s (bands at 42 k-points) to 87 s (bands at 257 k-points) on 16 vCPUs (AMD EPYC), summing to 4.5 min.", "BoltzTraP2, band interpolation and Boltzmann transport (10 atoms, 12 bands, 775 irreducible k-points): 22 s on 4 vCPUs (AMD EPYC).", "BoltzTraP2, band interpolation and search for valleys (10 atoms, 12 bands, 775 irreducible k-points): 18 s on 4 vCPUs (AMD EPYC).", "Together these used 74 vCPU-minutes."]}}